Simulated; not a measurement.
{"formula": "Y2Pd2Zn3", "space_group": "C2/m", "property": "orbital make-up of the electronic states", "method": {"name": "r²SCAN, with Löwdin's projections of the states", "program": "our DFT code", "known_error": "In our tests on 61 crystals, our DFT code and VASP agreed within 0.05 eV on a centre and 1 point on a share nine times in ten, but another choice of orbitals often changes a share by 10 to 60% of itself, and typically moves a centre by 0.1 eV, or by 0.3 for an early metal's d and 0.7 for a metal's p."}, "notes": ["Our DFT code projects the states on free atoms' orbitals, made orthogonal by Löwdin's method, and our own script averages over energy, so counts and shares are approximate.", "A shell's centre is the mean energy of the middle 80% of its filled states, over all its element's atoms, and its marks are the means around their 10% and 90% points. Its count includes its share of the bonds, so a formally empty shell has one too.", "In our tests against measurement (in arXiv:1505.05245 and arXiv:2007.11150), r²SCAN put the d states of Zn and Cd 1.6 to 3.2 eV too high.", "Energies are from the Fermi level, and states are counted down to −12 eV, or −17 for Y 4d and Zn 3d. A shell may have gaps between its marks, so its centre is a mean and needn't be a level. Weight in a distant band can pull a mark far out, and the centre too.", "Densities of states are of both spins, and are converged to about 5%, except beside narrow peaks and in dips. Those at the Fermi level are averaged over about 0.1 eV, so beside a steep edge they take in its tail.", "The rest of the states lies in shells that aren't named, such as most elements' outer s, or in no orbital, as between the atoms. Most metals' empty p shells aren't projected on, so their neighbours' counts and shares take in part of that weight.", "The d shell of Y is wide enough to take in part of the neighbours' states, so its weight in the filled states and at the Fermi level can be too high."], "structure": {"cell": {"a": 9.653, "b": 4.243, "c": 6.894, "beta": 111.82}, "sites": [["Y", "4i", 0.3553, 0, 0.2356], ["Pd", "4i", 0.3603, 0, 0.7966], ["Zn", "2a", 0, 0, 0], ["Zn", "4i", 0.123, 0, 0.4364]], "relaxed_in": "r²SCAN", "starting_structure": "a calculated one from the Alexandria database"}, "values": {"filled_shells": {"Y 4d": {"electrons_per_atom": 2.3, "centre_eV": -2.34, "lower_mark_eV": -5.7, "upper_mark_eV": -0.3}, "Pd 4d": {"electrons_per_atom": 9.4, "centre_eV": -3.57, "lower_mark_eV": -4.7, "upper_mark_eV": -2.5}, "Zn 3d": {"electrons_per_atom": 10.0, "centre_eV": -7.41, "lower_mark_eV": -7.7, "upper_mark_eV": -7.1}}, "states_at_the_fermi_level_per_eV_per_atom": 0.47, "mean_states_per_eV_per_atom_in_ranges_from_the_fermi_level": {"−1.5 to 0 eV": 0.43, "−0.3 to 0 eV": 0.46, "0 to 0.3 eV": 0.51, "0 to 1.5 eV": 0.53}, "shares_at_the_fermi_level_percent": {"Y 4d": 53, "Pd 4d": 8, "Zn 3d": 1, "the rest": 39}, "states_at_the_fermi_level_per_eV_per_atom_of_its_element": {"Y 4d": 0.86, "Pd 4d": 0.13, "Zn 3d": 0.009}}, "ground_state": {"method": "r²SCAN", "program": "our DFT code", "energy_above_hull_meV_per_atom": 20, "magnetic_order": "none"}, "notes_on_the_results": {"notes": ["Within 1.5 eV of the Fermi level the density of states, per eV and atom and averaged over about 0.1 eV, is highest (0.73) at +0.55 eV. Within 1.5 eV of the Fermi level it is lowest (0.36) at −1.30 eV."]}, "run_times": {"this_property": ["Our DFT code, r²SCAN single point with density of states (7 atoms, 486 k-points, 2,890-point k-mesh for the density of states): 28 s on 16 vCPUs (AMD EPYC)."]}}